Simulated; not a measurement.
{"formula": "Ag2CoAlF7", "space_group": "P-1", "property": "dielectric response", "method": {"name": "r²SCAN+U (U = 2.3 eV on Co) finite displacements for the vibrations and the Born charges, by forces and Berry phases, and HSE06 perturbation theory for the electronic permittivity, at 0 K, in its magnetic order", "program": "dft", "known_error": "In our tests of this method on magnetic insulators in which HSE06 gave a value, most of them with a U, the electronic permittivity was typically 5% from the measured one (12 crystals, whose mean errors reached 10%), and the static one typically 7% (15, many measured at room temperature, whose mean errors reached 21%)."}, "notes": ["Perturbation theory here doesn't take r²SCAN with spin, so the electronic permittivity is HSE06's, on the same structure.", "The indices and the reflectance, at normal incidence, hold well below the gap and above the vibrations, and the polarisability is by Clausius and Mossotti's relation. A single permittivity is a mean over directions, and the single index and the reflectance follow from the mean electronic permittivity. The principal indices are listed lowest first, and the birefringence is their spread.", "Tensors have x along a and y in the plane of a and b, and a Born tensor is that of the atom at its site's listed position, with a row for each direction of the field. An element's sites are numbered in the structure's order.", "The listed frequencies are harmonic, at Γ and transverse, with each degenerate set given once. Stability away from Γ wasn't calculated.", "The remaining notes are on the crystal's structure and ground state.", "In our tests on five chlorides and bromides, the gap in r²SCAN with a U was up to 1.5 eV too narrow. We have tested no fluoride, whose gap may be several eV too narrow.", "r²SCAN+U can choose the wrong magnetic order, or give one to a crystal that really has none.", "With a U, an order of the d orbitals can distort a crystal far more than it really does."], "caution": "Some of these results are doubtful; see the notes after them.", "structure": {"cell": {"a": 7.215, "b": 7.265, "c": 7.282, "alpha": 88.22, "beta": 60.38, "gamma": 60.71}, "sites": [["Ag", "1a", 0, 0, 0], ["Ag", "1b", 0, 0, 0.5], ["Ag", "1c", 0, 0.5, 0], ["Ag", "1d", 0.5, 0, 0], ["Co", "1g", 0, 0.5, 0.5], ["Co", "1h", 0.5, 0.5, 0.5], ["Al", "1e", 0.5, 0.5, 0], ["Al", "1f", 0.5, 0, 0.5], ["F", "2i", 0.1294, 0.6218, 0.6202], ["F", "2i", 0.2336, 0.1835, 0.4813], ["F", "2i", 0.2659, 0.7945, 0.1255], ["F", "2i", 0.2725, 0.435, 0.1811], ["F", "2i", 0.3115, 0.1271, 0.7952], ["F", "2i", 0.3852, 0.8205, 0.5623], ["F", "2i", 0.3984, 0.5127, 0.8163]], "relaxed_in": "r²SCAN+U (U = 2.3 eV on Co)", "starting_structure": "a calculated one from the Materials Cloud three-dimensional crystals database, as copied in the data set Massive Atomic Diversity"}, "values": {"static_permittivity": null, "electronic_permittivity": 2.41, "ionic_permittivity": null, "refractive_index": 1.55, "principal_refractive_indices": [1.549, 1.551, 1.557], "birefringence": 0.007, "reflectance_below_the_gap": 0.047, "electronic_polarisability_Å3_per_formula_unit": 10.6, "static_permittivity_tensor": null, "electronic_permittivity_tensor": [[2.42, 0, 0], [0, 2.41, 0], [0, 0, 2.4]], "born_charges_e": [{"site": "Ag1", "mean": 1.36, "tensor": [[1.44, -0.15, -0.06], [-0.13, 1.3, -0.11], [-0.05, -0.11, 1.35]]}, {"site": "Ag2", "mean": 1.38, "tensor": [[1.37, 0.05, 0.07], [0.05, 1.35, 0], [0.07, 0.04, 1.42]]}, {"site": "Ag3", "mean": 1.38, "tensor": [[1.37, -0.06, -0.1], [-0.06, 1.41, 0.07], [-0.09, 0.02, 1.35]]}, {"site": "Ag4", "mean": 1.36, "tensor": [[1.43, 0.02, 0.16], [0.02, 1.41, -0.08], [0.14, -0.07, 1.26]]}, {"site": "Co1", "mean": 2.24, "tensor": [[2.22, 0.07, 0.15], [0.02, 2.2, 0.05], [0.07, 0.04, 2.3]]}, {"site": "Co2", "mean": 2.24, "tensor": [[2.24, -0.08, -0.09], [-0.03, 2.23, 0.07], [-0.02, 0.07, 2.26]]}, {"site": "Al1", "mean": 3.05, "tensor": [[3.1, 0.02, -0.02], [-0.01, 3.21, 0.05], [0.01, 0.01, 2.84]]}, {"site": "Al2", "mean": 3.05, "tensor": [[3.1, 0.01, -0.01], [0, 2.86, -0.09], [0, -0.05, 3.2]]}, {"site": "F1", "mean": -1.18, "tensor": [[-1.5, 0, -0.01], [-0.01, -1.02, 0.04], [-0.02, 0.03, -1.01]]}, {"site": "F2", "mean": -1.14, "tensor": [[-1.18, 0.23, -0.04], [0.25, -1.38, -0.03], [-0.04, 0, -0.85]]}, {"site": "F3", "mean": -1.15, "tensor": [[-1.01, 0.08, -0.02], [0.07, -1.31, -0.14], [-0.02, -0.14, -1.13]]}, {"site": "F4", "mean": -1.14, "tensor": [[-1.12, -0.12, 0.23], [-0.12, -0.95, 0.1], [0.24, 0.1, -1.36]]}, {"site": "F5", "mean": -1.15, "tensor": [[-1.01, 0.04, -0.06], [0.05, -1.07, -0.08], [-0.05, -0.07, -1.37]]}, {"site": "F6", "mean": -1.14, "tensor": [[-1.12, -0.25, 0.05], [-0.24, -1.38, -0.02], [0.05, -0.03, -0.92]]}, {"site": "F7", "mean": -1.14, "tensor": [[-1.2, 0.08, -0.2], [0.08, -0.87, 0.15], [-0.22, 0.14, -1.35]]}], "infrared_active_frequencies_cm-1": [7, 17, 44, 50, 52, 57, 61, 72, 74, 88, 99, 112, 134, 140, 150, 155, 166, 177, 181, 191, 208, 222, 234, 236, 258, 262, 290, 297, 333, 366, 370, 407, 418, 423, 453, 455, 538, 538, 599, 604, 614, 617], "permittivity_that_each_adds": null, "other_optical_frequencies_cm-1": [44, 92, 121, 129, 137, 148, 167, 219, 281, 281, 323, 329, 338, 341, 357, 394, 422, 429, 529, 577, 599], "highest_polar_longitudinal_frequency_cm-1": 681}, "ground_state": {"method": "r²SCAN+U", "program": "dft", "energy_above_hull_meV_per_atom": 6, "magnetic_order": "ferrimagnetic"}, "notes_on_the_results": {"notes": ["The static permittivity is too unsure to count as a result. A polar vibration, at 7 cm⁻¹, is too near zero to tell whether the crystal would distort, since for such a vibration a real frequency under 20 cm⁻¹ can't be told from an imaginary one. As calculated, the static permittivity would be principal values of 9.58, 14.0 and 36.9, with a mean of 20.1. The polar vibrations' mean frequency, weighted by what each adds and taken over inverse squares, is only roughly 10 cm⁻¹.", "The lowest optical vibration's kinetic energy is 96% Ag, and the highest one's 55% F and 45% Al.", "The structure's symmetry forbids piezoelectricity.", "For comparison, the crystal was relaxed again and calculated wholly in PBEsol, with a U of 3.32 eV on Co. Its volume there is 0.3% smaller, and its space group is C2/c. That gives a mean electronic permittivity of 2.80 and no firm static one, with the lowest vibration at 9i cm⁻¹. That relaxation, and any run in PBEsol with phonons or Berry phases, count in this record's times, but not in its values.", "The remaining notes are on the crystal's structure and ground state.", "The crystal's structure is within 0.1 Å of space group C2/c.", "The crystal's relaxation began in space group Imma with 22 atoms in the primitive cell, and didn't keep that symmetry.", "Its opposed Co moments are equal, as in an antiferromagnet, and it counts as ferrimagnetic only because no symmetry relates their sites."]}, "run_times": {"this_property": ["r²SCAN+U finite-difference Γ-point phonons with their ground state (22 atoms, 4×4×4 k-mesh, spin-polarised): 2.1 h on 16 vCPUs (Intel Xeon).", "r²SCAN+U single point with Berry-phase polarisation, 67 runs (22 atoms, 4×4×4 k-mesh, spin-polarised): 77 s to 3.1 min each on 16 vCPUs, summing to 2.3 h.", "HSE06 single point (22 atoms, 3×3×3 k-mesh, spin-polarised): 7.3 min on 16 vCPUs (AMD EPYC).", "HSE06 DFPT permittivity and Born charges with their ground state (22 atoms, 3×3×3 k-mesh, spin-polarised): 19 min on 32 vCPUs (AMD EPYC).", "PBEsol+U single point, 3 runs (22 atoms, spin-polarised): from 12 s (48 k-points) to 28 s (5×5×5 k-mesh) on 16 vCPUs, summing to 61 s.", "PBEsol+U single point, 2 runs (22 atoms, 3×3×3 k-mesh, spin-polarised, light settings): 14 s each on 4 vCPUs (AMD EPYC).", "PBEsol+U search for the lowest filling of the orbitals, 2 runs (22 atoms, 12 k-points, spin-polarised, light settings): 15 to 82 s each on 4 vCPUs (AMD EPYC).", "PBEsol+U relaxation (22 atoms, 48 k-points, spin-polarised, 6 steps): 26 s on 16 vCPUs (AMD EPYC).", "PBEsol+U single point with band energies, 2 runs (22 atoms, 5×5×5 k-mesh, spin-polarised): 21 s (bands at 7 k-points) and 38 s (bands at 112 k-points) on 16 vCPUs (AMD EPYC).", "PBEsol+U DFPT Γ-point phonons, permittivity and Born charges with their ground state (22 atoms, 4×4×4 k-mesh, 4×4×4 k-mesh for the field's response in a reduced basis, spin-polarised): 69 min on 16 vCPUs (AMD EPYC).", "Together these used 102 vCPU-hours."]}}